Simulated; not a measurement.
{"formula": "C12H8O10P2W2", "space_group": "P-1", "property": "electric field gradients and quadrupole couplings", "method": {"name": "r²SCAN+rVV10", "program": "dft", "known_error": "In our tests on 74 crystals, 83 quadrupole couplings of various elements lay typically 10% from the measured ones, and within 25% four times in five, though small ones can be far off."}, "notes": ["The gradients are for atoms at rest. Vzz is the tensor's principal value of largest size. A coupling is the size of eQVzz/h, for the isotope's tabulated quadrupole moment Q (Stone, IAEA, INDC(NDS)-0833, 2021). A site's number counts its element's sites in the structure's order.", "Spin–orbit coupling is left out, which can move the gradients at and beside W. In our tests it moved some heavy elements' by next to nothing, and Bi's in Bi₂Se₃ by over half.", "We haven't compared a gradient at W with measurement, so the known error doesn't cover it.", "Our tests had no ²H. Where water or a CH₃, NH₃ or NH₄ group turns, a measured coupling is an average, and can be far smaller.", "The remaining notes are on the crystal's structure and ground state.", "In a crystal of molecules, the gap in r²SCAN+rVV10 was typically 35 to 45% narrower than by G₀W₀ in our tests."], "structure": {"cell": {"a": 6.532, "b": 7.984, "c": 9.435, "alpha": 83.49, "beta": 75.37, "gamma": 75.43}, "sites": [["W", "2i", 0.1961, 0.2049, 0.2786], ["H", "2i", 0.2709, 0.7547, -0.0065], ["H", "2i", 0.2901, 0.1572, 0.9152], ["H", "2i", 0.2973, 0.7834, 0.1722], ["H", "2i", 0.4701, 0.6066, 0.0721], ["C", "2i", 0.0282, 0.9159, 0.7495], ["C", "2i", 0.0208, 0.2737, 0.4782], ["C", "2i", 0.0336, 0.4315, 0.1956], ["C", "2i", 0.3628, 0.9811, 0.3652], ["C", "2i", 0.385, 0.7422, 0.0629], ["C", "2i", 0.4227, 0.3297, 0.3015], ["P", "2i", 0.4108, 0.1351, 0.0231], ["O", "2i", 0.0593, 0.4391, 0.8479], ["O", "2i", 0.081, 0.683, 0.4077], ["O", "2i", 0.1566, 0.9822, 0.7674], ["O", "2i", 0.4568, 0.8562, 0.4141], ["O", "2i", 0.4523, 0.5979, 0.6863]], "relaxed_in": "r²SCAN+rVV10", "starting_structure": "a measured one from the Crystallography Open Database"}, "values": {"sites": {"W": {"Vzz_1e21_V_per_m2": 13.3, "asymmetry": 0.16}, "H1": {"Vzz_1e21_V_per_m2": 2.83, "asymmetry": 0.01, "isotope": "2H", "quadrupole_coupling_size_MHz": 0.195, "highest_NQR_line_MHz": 0.147}, "H2": {"Vzz_1e21_V_per_m2": 1.67, "asymmetry": 0.03, "isotope": "2H", "quadrupole_coupling_size_MHz": 0.115, "highest_NQR_line_MHz": 0.087}, "H3": {"Vzz_1e21_V_per_m2": 2.82, "asymmetry": 0.01, "isotope": "2H", "quadrupole_coupling_size_MHz": 0.195, "highest_NQR_line_MHz": 0.146}, "H4": {"Vzz_1e21_V_per_m2": 2.84, "asymmetry": 0.01, "isotope": "2H", "quadrupole_coupling_size_MHz": 0.197, "highest_NQR_line_MHz": 0.148}, "C1": {"Vzz_1e21_V_per_m2": -6.67, "asymmetry": 0.05}, "C2": {"Vzz_1e21_V_per_m2": -6.44, "asymmetry": 0.0}, "C3": {"Vzz_1e21_V_per_m2": -6.77, "asymmetry": 0.05}, "C4": {"Vzz_1e21_V_per_m2": -6.82, "asymmetry": 0.04}, "C5": {"Vzz_1e21_V_per_m2": 1.19, "asymmetry": 0.37}, "C6": {"Vzz_1e21_V_per_m2": -6.86, "asymmetry": 0.04}, "P": {"Vzz_1e21_V_per_m2": -7.47, "asymmetry": 0.33}, "O1": {"Vzz_1e21_V_per_m2": -1.42, "asymmetry": 0.71, "Vzz_axis": "towards a neighbouring C", "isotope": "17O", "quadrupole_coupling_size_MHz": 0.877, "highest_NQR_line_MHz": 0.243}, "O2": {"Vzz_1e21_V_per_m2": -0.73, "asymmetry": 0.46, "Vzz_axis": "towards a neighbouring C", "isotope": "17O", "quadrupole_coupling_size_MHz": 0.455, "highest_NQR_line_MHz": 0.131}, "O3": {"Vzz_1e21_V_per_m2": -1.29, "asymmetry": 0.53, "Vzz_axis": "towards a neighbouring C", "isotope": "17O", "quadrupole_coupling_size_MHz": 0.797, "highest_NQR_line_MHz": 0.228}, "O4": {"Vzz_1e21_V_per_m2": -2.02, "asymmetry": 0.24, "Vzz_axis": "towards a neighbouring C", "isotope": "17O", "quadrupole_coupling_size_MHz": 1.25, "highest_NQR_line_MHz": 0.372}, "O5": {"Vzz_1e21_V_per_m2": -2.05, "asymmetry": 0.24, "Vzz_axis": "towards a neighbouring C", "isotope": "17O", "quadrupole_coupling_size_MHz": 1.27, "highest_NQR_line_MHz": 0.376}}}, "ground_state": {"method": "r²SCAN+rVV10", "program": "dft", "energy_above_hull_meV_per_atom": 490, "magnetic_order": "none"}, "notes_on_the_results": {"notes": ["By Löwdin's projections, O1's p orbital along the axis of Vzz holds 1.58 electrons, and the two across it 1.49 each on average; O4's p orbital along the axis of Vzz holds 1.58 electrons, and the two across it 1.48 each on average; O5's p orbital along the axis of Vzz holds 1.58 electrons, and the two across it 1.48 each on average. These counts move charge from anions to cations, so they compare only between sites with like neighbours, and to about 0.03 electron. In our tests an imbalance of under 0.2 electron followed the gradient poorly."]}, "run_times": {"this_property": ["r²SCAN+rVV10 single point with electric field gradients (34 atoms, 96 k-points): 22 s on 16 vCPUs (AMD EPYC).", "r²SCAN+rVV10 single point (34 atoms, 96 k-points): 32 s on 16 vCPUs (AMD EPYC).", "Together these used 14 vCPU-minutes."]}}